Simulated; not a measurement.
{"formula": "ZnMnAl4Se8", "space_group": "P-4", "property": "magnetic ground state among collinear orders", "method": {"name": "r²SCAN+rVV10", "program": "dft", "known_error": "On insulators without a U in our tests, it told rightly whether a magnet has a net moment or is an antiferromagnet in 124 of 135, missed measured ordered moments by 0.4 μB on average, and gave an order to 9 of 22 that really have none. Its competing phases and elements may have used one too. Put on one zero, their energies agreed within 0.13 meV per atom in nine of ten, but about one magnetic run in fifty ended in another state."}, "notes": ["The moments are spins alone, and a site's is that within a sphere whose radius is about 0.4 of its atom's shortest bond.", "Without a U, the gap in r²SCAN+rVV10 of a compound with moments on an open d shell can be several times too narrow."], "caution": "Some of these results are doubtful; see the notes after them.", "structure": {"cell": {"a": 5.595, "c": 10.819}, "sites": [["Zn", "1a", 0, 0, 0], ["Mn", "1d", 0.5, 0.5, 0.5], ["Al", "1b", 0, 0, 0.5], ["Al", "1c", 0.5, 0.5, 0], ["Al", "2g", 0, 0.5, 0.2479], ["Se", "4h", 0.2334, 0.2468, 0.6348], ["Se", "4h", 0.2481, 0.7372, 0.8689]], "relaxed_in": "r²SCAN+rVV10", "starting_structure": "a calculated one, made by putting other elements into a structure from the Materials Project or the Crystallography Open Database and relaxing it with the learned potential PET-OMat"}, "values": {"magnetic_order": "antiferromagnetic", "kind_of_order_is_decided_in_this_method": true, "net_moment_μB_per_formula_unit": 0.0, "site_moments_μB": {"Mn": [4.27, -4.27]}, "list_of_orders": [{"order": "the ground state's order (spins opposed in half of the Mn–Mn pairs at 5.60 Å and all at 10.82 Å)", "energy_meV_per_magnetic_atom": -4.8}, {"order": "spins opposed in half of the Mn–Mn pairs at 5.60 Å and none at 10.82 Å", "energy_meV_per_magnetic_atom": -4.7}, {"order": "spins opposed in all of the Mn–Mn pairs at 5.60 Å and all at 10.82 Å", "energy_meV_per_magnetic_atom": -2.0}, {"order": "spins opposed in all of the Mn–Mn pairs at 5.60 Å and none at 10.82 Å", "energy_meV_per_magnetic_atom": -1.8}, {"order": "parallel spins", "energy_meV_per_magnetic_atom": 0}]}, "ground_state": {"method": "r²SCAN+rVV10", "program": "dft", "energy_above_hull_meV_per_atom": 1}, "notes_on_the_results": {"notes": ["By their coarse meshes of k-points, the list's energies can be several meV off.", "Spins are opposed in half of the Mn–Mn pairs at 5.60 Å and in all at 7.91 Å. The spins form alternating (101) layers, 5.0 Å apart.", "This is the lowest state found from six collinear starts. The list's distances and energies, per Mn, are from rougher runs with fewer k-points, on the structure relaxed from parallel spins. With the full k-points, and relaxed only where that promised a gain, this state lies 4.7 meV per Mn below parallel spins. Relaxing this order promised next to no gain, so its structure is the one to which the parallel start relaxed. The list leaves out further states, from −0.1 up."]}}